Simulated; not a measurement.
{"material": "amorphous Zr₀.₉Be₀.₁O₁.₉ on GaN", "family": "amorphous insulators on GaN and silicon carbide", "design": {"channel": "GaN", "host": "Zr", "guest": "Be", "share": 0.1, "nitrogen": 0}, "what": "one periodic stack of amorphous Zr₀.₉Be₀.₁O₁.₉ and GaN(0001), with two interfaces", "formula": "Be4Ga120Zr33H18N120O79", "method": "Quenched from the melt with the learned potential PET-MAD, and partly relaxed in r²SCAN with the channel's inner planes held. The barriers use this stack's line-up, HSE06 edges for the channel, and dielectric-dependent PBE0 edges for the vibrating glass. The channel is two mirrored halves, whose backs are capped with hydrogen and face each other across a gap.", "check_against_measurements": {"summary": "Barriers for holes were compared with 18 photoemission values from three groups, mostly of simple oxides on GaN. A change of insulator within one group's values was 0.63 eV off, against 1.03 eV for predicting no change, but among the metal oxides alone it was hardly better than predicting no change. Barriers for electrons failed the same check (1.6 eV off, no better than no change), and oxynitrides, the interface's own dipole and the other properties are unchecked.", "properties": {"barrier for holes": {"bar": "missed, with an error in a change of 0.63 eV, where 0.5 was allowed and predicting no change gives 1.03", "least_change_taken_as_resolved": "0.65 eV"}}, "failed": {"barrier for electrons": "an error in a change of 1.63 eV, against a bar of 0.50 and 1.60 for predicting no change"}}, "known_limit": "Against 12 measured cases on GaN and SiC, ten of this method's conduction edges were within about 0.8 eV, as often high as low. MgO's was about 3 eV too low, and that of an oxide of Al and Ti 1.5 eV too high. So a change in the barrier for electrons between insulators was no better than predicting none.", "caveats": ["By our own rule, a cell is partly crystallised if its cations' strongest Bragg peak is over half a perfect crystal's. Glassy ones have 0.15 to 0.4 of it, and some lie between.", "The hybrid's gaps of these glasses can miss those of real films by about 2 eV either way. Silica's is 9.9 eV against a measured 8.9 (Afanas'ev and Stesmans, 2000), and MgO's barriers on GaN are 2.3 eV for holes and 0.1 for electrons, against a measured 1.2 and 2.8 (Supardan and colleagues, 2019)."], "against_photoemission": "This very pair wasn't compared. In the check's ZrO₂ on GaN, the insulator's conduction edge over the channel's valence edge is 0.32 eV below one group's measured value, and the barrier for holes is 0.75 eV above one group's measured value. This design may miss by another amount.", "quench_ps": 13.8, "partly_crystallised": false, "strongest_bragg_peak_of_the_cations": 0.291, "barriers_ev": {"electrons": 1.438, "holes": 1.014}, "r2scan_gap_at_one_k_point_ev": 2.413, "largest_force_left_ev_angstrom": 0.074, "structure_from_learned_potential": {"lattice_angstrom": [[9.567, 5.524, 0.0], [-9.567, 5.524, 0.0], [0.0, 0.0, 44.615]], "sites_fractional": [["Ga", 0.0015, 0.497, 0.6308], ["Ga", 0.171, 0.8357, 0.6289], ["Ga", 0.0056, 0.9999, 0.6301], ["Ga", 0.168, 0.3317, 0.6302], ["Ga", 0.3333, 0.6625, 0.6295], ["Ga", 0.3368, 0.1681, 0.6298], ["Ga", 0.5019, 0.4984, 0.6262], ["Ga", 0.6687, 0.8324, 0.6212], ["Ga", 0.5023, 0.9996, 0.6281], ["Ga", 0.6658, 0.3272, 0.6292], ["Ga", 0.8378, 0.6655, 0.6293], ["Ga", 0.8355, 0.1694, 0.6308], ["N", 0.1678, 0.665, 0.6152], ["N", 0.3361, 0.002, 0.6142], ["N", 0.1699, 0.1678, 0.6149], ["N", 0.3332, 0.4978, 0.6145], ["N", 0.4992, 0.8293, 0.6145], ["N", 0.5017, 0.3316, 0.6138], ["N", 0.6708, 0.6668, 0.6134], ["N", 0.8367, 0.0014, 0.6159], ["N", 0.6702, 0.1646, 0.6143], ["N", 0.8353, 0.4961, 0.6152], ["N", 0.0021, 0.8328, 0.615], ["N", 0.0033, 0.3328, 0.6151], ["Ga", 0.1661, 0.666, 0.5713], ["Ga", 0.3332, 0.0006, 0.5708], ["Ga", 0.1678, 0.1675, 0.5712], ["Ga", 0.3323, 0.4993, 0.5707], ["Ga", 0.4978, 0.8326, 0.5699], ["Ga", 0.5, 0.3319, 0.5705], ["Ga", 0.6675, 0.6652, 0.5694], ["Ga", 0.8362, 0.0029, 0.5706], ["Ga", 0.6677, 0.167, 0.5709], ["Ga", 0.8339, 0.4989, 0.5714], ["Ga", 0.0005, 0.8333, 0.5711], ["Ga", 0.001, 0.334, 0.5714], ["N", 0.0, 0.5, 0.5563], ["N", 0.1667, 0.8333, 0.5563], ["N", 0.0, 0.0, 0.5563], ["N", 0.1667, 0.3333, 0.5563], ["N", 0.3333, 0.6667, 0.5563], ["N", 0.3333, 0.1667, 0.5563], ["N", 0.5, 0.5, 0.5563], ["N", 0.6667, 0.8333, 0.5563], ["N", 0.5, 0.0, 0.5563], ["N", 0.6667, 0.3333, 0.5563], ["N", 0.8333, 0.6667, 0.5563], ["N", 0.8333, 0.1667, 0.5563], ["Ga", 0.0, 0.5, 0.5125], ["Ga", 0.1667, 0.8333, 0.5125], ["Ga", 0.0, 0.0, 0.5125], ["Ga", 0.1667, 0.3333, 0.5125], ["Ga", 0.3333, 0.6667, 0.5125], ["Ga", 0.3333, 0.1667, 0.5125], ["Ga", 0.5, 0.5, 0.5125], ["Ga", 0.6667, 0.8333, 0.5125], ["Ga", 0.5, 0.0, 0.5125], ["Ga", 0.6667, 0.3333, 0.5125], ["Ga", 0.8333, 0.6667, 0.5125], ["Ga", 0.8333, 0.1667, 0.5125], ["N", 0.1667, 0.6667, 0.4981], ["N", 0.3333, 1.0, 0.4981], ["N", 0.1667, 0.1667, 0.4981], ["N", 0.3333, 0.5, 0.4981], ["N", 0.5, 0.8333, 0.4981], ["N", 0.5, 0.3333, 0.4981], ["N", 0.6667, 0.6667, 0.4981], ["N", 0.8333, 1.0, 0.4981], ["N", 0.6667, 0.1667, 0.4981], ["N", 0.8333, 0.5, 0.4981], ["N", 0.0, 0.8333, 0.4981], ["N", 1.0, 0.3333, 0.4981], ["Ga", 0.1667, 0.6667, 0.4542], ["Ga", 0.3333, 1.0, 0.4542], ["Ga", 0.1667, 0.1667, 0.4542], ["Ga", 0.3333, 0.5, 0.4542], ["Ga", 0.5, 0.8333, 0.4542], ["Ga", 0.5, 0.3333, 0.4542], ["Ga", 0.6667, 0.6667, 0.4542], ["Ga", 0.8333, 1.0, 0.4542], ["Ga", 0.6667, 0.1667, 0.4542], ["Ga", 0.8333, 0.5, 0.4542], ["Ga", 0.0, 0.8333, 0.4542], ["Ga", 1.0, 0.3333, 0.4542], ["N", 0.0, 0.5, 0.4399], ["N", 0.1667, 0.8333, 0.4399], ["N", 0.0, 0.0, 0.4399], ["N", 0.1667, 0.3333, 0.4399], ["N", 0.3333, 0.6667, 0.4399], ["N", 0.3333, 0.1667, 0.4399], ["N", 0.5, 0.5, 0.4399], ["N", 0.6667, 0.8333, 0.4399], ["N", 0.5, 0.0, 0.4399], ["N", 0.6667, 0.3333, 0.4399], ["N", 0.8333, 0.6667, 0.4399], ["N", 0.8333, 0.1667, 0.4399], ["Ga", 0.0, 0.5, 0.396], ["Ga", 0.1667, 0.8333, 0.396], ["Ga", 0.0, 0.0, 0.396], ["Ga", 0.1667, 0.3333, 0.396], ["Ga", 0.3333, 0.6667, 0.396], ["Ga", 0.3333, 0.1667, 0.396], ["Ga", 0.5, 0.5, 0.396], ["Ga", 0.6667, 0.8333, 0.396], ["Ga", 0.5, 0.0, 0.396], ["Ga", 0.6667, 0.3333, 0.396], ["Ga", 0.8333, 0.6667, 0.396], ["Ga", 0.8333, 0.1667, 0.396], ["N", 0.1667, 0.6667, 0.3817], ["N", 0.3333, 1.0, 0.3817], ["N", 0.1667, 0.1667, 0.3817], ["N", 0.3333, 0.5, 0.3817], ["N", 0.5, 0.8333, 0.3817], ["N", 0.5, 0.3333, 0.3817], ["N", 0.6667, 0.6667, 0.3817], ["N", 0.8333, 1.0, 0.3817], ["N", 0.6667, 0.1667, 0.3817], ["N", 0.8333, 0.5, 0.3817], ["N", 0.0, 0.8333, 0.3817], ["N", 1.0, 0.3333, 0.3817], ["H", 0.3333, 1.0, 0.3588], ["H", 0.1667, 0.1667, 0.3588], ["H", 0.3333, 0.5, 0.3588], ["H", 0.5, 0.8333, 0.3588], ["H", 0.6667, 0.6667, 0.3588], ["H", 0.6667, 0.1667, 0.3588], ["H", 0.8333, 0.5, 0.3588], ["H", 0.0, 0.8333, 0.3588], ["H", 1.0, 0.3333, 0.3588], ["Ga", 0.9985, 0.5004, 0.9998], ["Ga", 0.1703, 0.8356, 0.0016], ["Ga", 0.0006, 0.0006, 0.0003], ["Ga", 0.167, 0.3351, 0.9994], ["Ga", 0.3341, 0.667, 0.0], ["Ga", 0.3328, 0.1701, 0.9968], ["Ga", 0.4987, 0.5058, 0.002], ["Ga", 0.6687, 0.8314, 0.9992], ["Ga", 0.5, 0.9978, 0.9992], ["Ga", 0.6611, 0.3321, 0.0003], ["Ga", 0.8324, 0.6657, 0.0026], ["Ga", 0.8322, 0.1699, 0.0002], ["N", 0.1661, 0.6665, 0.0144], ["N", 0.3362, 0.0054, 0.0134], ["N", 0.1674, 0.1683, 0.0136], ["N", 0.3289, 0.4997, 0.0151], ["N", 0.5016, 0.8318, 0.0142], ["N", 0.496, 0.3356, 0.0138], ["N", 0.6685, 0.6689, 0.0159], ["N", 0.8346, 0.0024, 0.0138], ["N", 0.6633, 0.1661, 0.0145], ["N", 0.8301, 0.4977, 0.0149], ["N", 0.0018, 0.8342, 0.0147], ["N", 0.0008, 0.3341, 0.0139], ["Ga", 0.1666, 0.6662, 0.0581], ["Ga", 0.3346, 0.0018, 0.0576], ["Ga", 0.1676, 0.1673, 0.0575], ["Ga", 0.3323, 0.4999, 0.0584], ["Ga", 0.5004, 0.8331, 0.0578], ["Ga", 0.4991, 0.3332, 0.0578], ["Ga", 0.6669, 0.6675, 0.0589], ["Ga", 0.8334, 0.0002, 0.0578], ["Ga", 0.6661, 0.1663, 0.0581], ["Ga", 0.8329, 0.4992, 0.0584], ["Ga", 0.0005, 0.8338, 0.0585], ["Ga", 0.0004, 0.3332, 0.0578], ["N", 0.0, 0.5, 0.0726], ["N", 0.1667, 0.8333, 0.0726], ["N", 0.0, 0.0, 0.0726], ["N", 0.1667, 0.3333, 0.0726], ["N", 0.3333, 0.6667, 0.0726], ["N", 0.3333, 0.1667, 0.0726], ["N", 0.5, 0.5, 0.0726], ["N", 0.6667, 0.8333, 0.0726], ["N", 0.5, 0.0, 0.0726], ["N", 0.6667, 0.3333, 0.0726], ["N", 0.8333, 0.6667, 0.0726], ["N", 0.8333, 0.1667, 0.0726], ["Ga", 0.0, 0.5, 0.1164], ["Ga", 0.1667, 0.8333, 0.1164], ["Ga", 0.0, 0.0, 0.1164], ["Ga", 0.1667, 0.3333, 0.1164], ["Ga", 0.3333, 0.6667, 0.1164], ["Ga", 0.3333, 0.1667, 0.1164], ["Ga", 0.5, 0.5, 0.1164], ["Ga", 0.6667, 0.8333, 0.1164], ["Ga", 0.5, 0.0, 0.1164], ["Ga", 0.6667, 0.3333, 0.1164], ["Ga", 0.8333, 0.6667, 0.1164], ["Ga", 0.8333, 0.1667, 0.1164], ["N", 0.1667, 0.6667, 0.1308], ["N", 0.3333, 1.0, 0.1308], ["N", 0.1667, 0.1667, 0.1308], ["N", 0.3333, 0.5, 0.1308], ["N", 0.5, 0.8333, 0.1308], ["N", 0.5, 0.3333, 0.1308], ["N", 0.6667, 0.6667, 0.1308], ["N", 0.8333, 1.0, 0.1308], ["N", 0.6667, 0.1667, 0.1308], ["N", 0.8333, 0.5, 0.1308], ["N", 0.0, 0.8333, 0.1308], ["N", 1.0, 0.3333, 0.1308], ["Ga", 0.1667, 0.6667, 0.1746], ["Ga", 0.3333, 1.0, 0.1746], ["Ga", 0.1667, 0.1667, 0.1746], ["Ga", 0.3333, 0.5, 0.1746], ["Ga", 0.5, 0.8333, 0.1746], ["Ga", 0.5, 0.3333, 0.1746], ["Ga", 0.6667, 0.6667, 0.1746], ["Ga", 0.8333, 1.0, 0.1746], ["Ga", 0.6667, 0.1667, 0.1746], ["Ga", 0.8333, 0.5, 0.1746], ["Ga", 0.0, 0.8333, 0.1746], ["Ga", 1.0, 0.3333, 0.1746], ["N", 0.0, 0.5, 0.189], ["N", 0.1667, 0.8333, 0.189], ["N", 0.0, 0.0, 0.189], ["N", 0.1667, 0.3333, 0.189], ["N", 0.3333, 0.6667, 0.189], ["N", 0.3333, 0.1667, 0.189], ["N", 0.5, 0.5, 0.189], ["N", 0.6667, 0.8333, 0.189], ["N", 0.5, 0.0, 0.189], ["N", 0.6667, 0.3333, 0.189], ["N", 0.8333, 0.6667, 0.189], ["N", 0.8333, 0.1667, 0.189], ["Ga", 0.0, 0.5, 0.2329], ["Ga", 0.1667, 0.8333, 0.2329], ["Ga", 0.0, 0.0, 0.2329], ["Ga", 0.1667, 0.3333, 0.2329], ["Ga", 0.3333, 0.6667, 0.2329], ["Ga", 0.3333, 0.1667, 0.2329], ["Ga", 0.5, 0.5, 0.2329], ["Ga", 0.6667, 0.8333, 0.2329], ["Ga", 0.5, 0.0, 0.2329], ["Ga", 0.6667, 0.3333, 0.2329], ["Ga", 0.8333, 0.6667, 0.2329], ["Ga", 0.8333, 0.1667, 0.2329], ["N", 0.1667, 0.6667, 0.2472], ["N", 0.3333, 1.0, 0.2472], ["N", 0.1667, 0.1667, 0.2472], ["N", 0.3333, 0.5, 0.2472], ["N", 0.5, 0.8333, 0.2472], ["N", 0.5, 0.3333, 0.2472], ["N", 0.6667, 0.6667, 0.2472], ["N", 0.8333, 1.0, 0.2472], ["N", 0.6667, 0.1667, 0.2472], ["N", 0.8333, 0.5, 0.2472], ["N", 0.0, 0.8333, 0.2472], ["N", 1.0, 0.3333, 0.2472], ["H", 0.3333, 1.0, 0.2701], ["H", 0.1667, 0.1667, 0.2701], ["H", 0.3333, 0.5, 0.2701], ["H", 0.5, 0.8333, 0.2701], ["H", 0.6667, 0.6667, 0.2701], ["H", 0.6667, 0.1667, 0.2701], ["H", 0.8333, 0.5, 0.2701], ["H", 0.0, 0.8333, 0.2701], ["H", 1.0, 0.3333, 0.2701], ["O", 0.0606, 0.7087, 0.7288], ["O", 0.6879, 0.6467, 0.8032], ["Zr", 0.1831, 0.6809, 0.694], ["O", 0.5211, 0.656, 0.9072], ["Zr", 0.6673, 0.6185, 0.9298], ["O", 0.2377, 0.0435, 0.723], ["O", 0.6032, 0.5219, 0.8629], ["Zr", 0.7286, 0.0052, 0.8217], ["O", 0.6403, 0.3144, 0.6701], ["O", 0.4438, 0.4953, 0.7823], ["Zr", 0.6855, 0.9961, 0.9352], ["O", 0.09, 0.6492, 0.8566], ["O", 0.7356, 0.1816, 0.9051], ["O", 0.1362, 0.5139, 0.7269], ["Zr", 0.1761, 0.8885, 0.7532], ["O", 0.6402, 0.2455, 0.7958], ["O", 0.7933, 0.4464, 0.8413], ["O", 0.4713, 0.1777, 0.8498], ["O", 0.0278, 0.0005, 0.9587], ["Be", 0.111, 0.599, 0.8911], ["Zr", 0.2183, 0.1948, 0.8159], ["O", 0.3607, 0.3573, 0.8388], ["O", 0.0907, 0.9801, 0.9035], ["O", 0.8097, 0.1765, 0.9592], ["Zr", 0.1651, 0.8803, 0.8654], ["O", 0.5792, 0.986, 0.7898], ["Zr", 0.926, 0.2618, 0.8706], ["O", 0.8328, 0.6813, 0.9609], ["O", 0.6827, 0.9724, 0.7422], ["Zr", 0.1645, 0.1494, 0.6984], ["O", 0.9665, 0.4458, 0.8947], ["O", 0.9668, 0.4828, 0.9597], ["O", 0.3395, 0.8543, 0.7199], ["O", 0.8234, 0.9191, 0.7953], ["Zr", 0.7078, 0.1702, 0.7602], ["O", 0.6976, 0.8481, 0.9581], ["Zr", 0.0054, 0.8197, 0.9361], ["O", 0.6383, 0.3228, 0.9589], ["O", 0.1961, 0.8352, 0.6695], ["Zr", 0.5165, 0.7822, 0.8729], ["O", 0.7641, 0.4873, 0.7313], ["O", 0.0247, 0.9228, 0.7697], ["O", 0.9355, 0.7762, 0.8481], ["Zr", 0.9128, 0.9547, 0.879], ["O", 0.1774, 0.8374, 0.9595], ["Be", 0.0149, 0.3171, 0.8021], ["O", 0.3235, 0.9489, 0.8937], ["O", 0.5337, 0.4864, 0.7214], ["Zr", 0.1899, 0.6584, 0.816], ["O", 0.7661, 0.4996, 0.9116], ["Zr", 0.815, 0.3625, 0.9335], ["Zr", 0.2565, 0.4768, 0.7629], ["Zr", 0.3467, 0.5185, 0.9311], ["O", 0.0322, 0.0199, 0.6703], ["O", 0.5366, 0.9536, 0.8478], ["O", 0.4203, 0.6511, 0.732], ["Zr", 0.462, 0.8385, 0.7526], ["O", 0.3182, 0.6611, 0.9584], ["O", 0.2646, 0.638, 0.9033], ["Be", 0.4942, 0.282, 0.9391], ["O", 0.0426, 0.363, 0.8373], ["O", 0.5035, 0.5688, 0.9634], ["Zr", 0.8568, 0.9595, 0.751], ["O", 0.4948, 0.964, 0.9583], ["O", 0.2784, 0.3315, 0.9005], ["O", 0.6596, 0.8014, 0.8433], ["O", 0.3483, 0.9222, 0.7736], ["O", 0.8739, 0.324, 0.7367], ["Zr", 0.3795, 0.5111, 0.6981], ["O", 0.281, 0.8754, 0.8311], ["Zr", 0.8665, 0.5812, 0.8721], ["O", 0.0695, 0.4791, 0.786], ["O", 0.3378, 0.1672, 0.672], ["O", 0.1868, 0.3417, 0.9567], ["O", 0.5035, 0.2179, 0.9071], ["O", 0.3226, 0.1295, 0.7932], ["O", 0.2557, 0.3545, 0.7271], ["O", 0.3377, 0.1915, 0.9549], ["Zr", 0.4451, 0.0557, 0.8097], ["O", 0.0777, 0.7261, 0.9058], ["Be", 0.725, 0.3036, 0.8261], ["O", 0.5128, 0.5082, 0.6671], ["Zr", 0.993, 0.3159, 0.7011], ["O", 0.8632, 0.2003, 0.6711], ["O", 0.7587, 0.7532, 0.7443], ["Zr", 0.1549, 0.1743, 0.9295], ["O", 0.1793, 0.334, 0.6733], ["Zr", 0.6766, 0.4852, 0.691], ["O", 0.5499, 0.1309, 0.7316], ["O", 0.8364, 0.5792, 0.7808], ["Zr", 0.6519, 0.5595, 0.7592], ["Zr", 0.5091, 0.5686, 0.8261], ["O", 0.9046, 0.0801, 0.8473], ["O", 0.8413, 0.7589, 0.9038], ["Zr", 0.4562, 0.3388, 0.8787], ["Zr", 0.4194, 0.0568, 0.6971], ["O", 0.5067, 0.425, 0.9233], ["O", 0.0839, 0.7286, 0.7905], ["O", 0.1441, 0.2943, 0.7895], ["O", 0.5084, 0.9983, 0.6684], ["O", 0.9901, 0.1519, 0.9023], ["O", 0.1353, 0.0386, 0.8462], ["O", 0.7341, 0.9269, 0.8962], ["O", 0.8595, 0.1827, 0.7914], ["O", 0.7403, 0.1931, 0.8464], ["Zr", 0.3149, 0.8161, 0.9303], ["Zr", 0.9563, 0.5336, 0.7537], ["O", 0.3296, 0.644, 0.6716], ["O", 0.0243, 0.4982, 0.6729], ["O", 0.5086, 0.909, 0.9069], ["O", 0.3356, 0.6801, 0.7833], ["Zr", 0.5469, 0.0941, 0.8812], ["Zr", 0.9003, 0.7679, 0.8016], ["O", 0.8183, 0.6461, 0.6694], ["O", 0.9901, 0.131, 0.7231], ["O", 0.3785, 0.6388, 0.8421]]}, "structure_after_r2scan": {"lattice_angstrom": [[9.567, 5.524, 0.0], [-9.567, 5.524, 0.0], [0.0, 0.0, 44.615]], "sites_fractional": [["Ga", 0.0, 0.4965, 0.6308], ["Ga", 0.172, 0.8353, 0.6296], ["Ga", 0.0045, 0.9996, 0.6304], ["Ga", 0.1665, 0.3301, 0.6309], ["Ga", 0.3324, 0.6613, 0.63], ["Ga", 0.3359, 0.1666, 0.6308], ["Ga", 0.5002, 0.4976, 0.626], ["Ga", 0.6683, 0.8321, 0.6217], ["Ga", 0.503, 0.0011, 0.6279], ["Ga", 0.6668, 0.3295, 0.6288], ["Ga", 0.8376, 0.6668, 0.6289], ["Ga", 0.8346, 0.1686, 0.6302], ["N", 0.1676, 0.6648, 0.6154], ["N", 0.3356, 0.0016, 0.6144], ["N", 0.1699, 0.1673, 0.6152], ["N", 0.3313, 0.4967, 0.6145], ["N", 0.4987, 0.8292, 0.6148], ["N", 0.5, 0.3302, 0.614], ["N", 0.6695, 0.6662, 0.6132], ["N", 0.8363, 0.0008, 0.6155], ["N", 0.6703, 0.166, 0.6139], ["N", 0.836, 0.4982, 0.6149], ["N", 0.0039, 0.8338, 0.6152], ["N", 0.0032, 0.3329, 0.6151], ["Ga", 0.166, 0.6661, 0.5716], ["Ga", 0.3329, 0.0007, 0.571], ["Ga", 0.1681, 0.1677, 0.5716], ["Ga", 0.3317, 0.499, 0.5709], ["Ga", 0.4977, 0.8325, 0.5702], ["Ga", 0.4994, 0.3314, 0.5707], ["Ga", 0.6674, 0.6653, 0.5695], ["Ga", 0.8361, 0.0026, 0.5706], ["Ga", 0.6677, 0.1673, 0.5707], ["Ga", 0.8342, 0.4994, 0.5713], ["Ga", 0.001, 0.8337, 0.5713], ["Ga", 0.0012, 0.3341, 0.5715], ["N", 0.0, 0.5, 0.5563], ["N", 0.1667, 0.8333, 0.5563], ["N", 0.0, 0.0, 0.5563], ["N", 0.1667, 0.3333, 0.5563], ["N", 0.3333, 0.6667, 0.5563], ["N", 0.3333, 0.1667, 0.5563], ["N", 0.5, 0.5, 0.5563], ["N", 0.6667, 0.8333, 0.5563], ["N", 0.5, 0.0, 0.5563], ["N", 0.6667, 0.3333, 0.5563], ["N", 0.8333, 0.6667, 0.5563], ["N", 0.8333, 0.1667, 0.5563], ["Ga", 0.0, 0.5, 0.5125], ["Ga", 0.1667, 0.8333, 0.5125], ["Ga", 0.0, 0.0, 0.5125], ["Ga", 0.1667, 0.3333, 0.5125], ["Ga", 0.3333, 0.6667, 0.5125], ["Ga", 0.3333, 0.1667, 0.5125], ["Ga", 0.5, 0.5, 0.5125], ["Ga", 0.6667, 0.8333, 0.5125], ["Ga", 0.5, 0.0, 0.5125], ["Ga", 0.6667, 0.3333, 0.5125], ["Ga", 0.8333, 0.6667, 0.5125], ["Ga", 0.8333, 0.1667, 0.5125], ["N", 0.1667, 0.6667, 0.4981], ["N", 0.3333, 1.0, 0.4981], ["N", 0.1667, 0.1667, 0.4981], ["N", 0.3333, 0.5, 0.4981], ["N", 0.5, 0.8333, 0.4981], ["N", 0.5, 0.3333, 0.4981], ["N", 0.6667, 0.6667, 0.4981], ["N", 0.8333, 1.0, 0.4981], ["N", 0.6667, 0.1667, 0.4981], ["N", 0.8333, 0.5, 0.4981], ["N", 0.0, 0.8333, 0.4981], ["N", 1.0, 0.3333, 0.4981], ["Ga", 0.1667, 0.6667, 0.4542], ["Ga", 0.3333, 1.0, 0.4542], ["Ga", 0.1667, 0.1667, 0.4542], ["Ga", 0.3333, 0.5, 0.4542], ["Ga", 0.5, 0.8333, 0.4542], ["Ga", 0.5, 0.3333, 0.4542], ["Ga", 0.6667, 0.6667, 0.4542], ["Ga", 0.8333, 1.0, 0.4542], ["Ga", 0.6667, 0.1667, 0.4542], ["Ga", 0.8333, 0.5, 0.4542], ["Ga", 0.0, 0.8333, 0.4542], ["Ga", 1.0, 0.3333, 0.4542], ["N", 0.0, 0.5, 0.4399], ["N", 0.1667, 0.8333, 0.4399], ["N", 0.0, 0.0, 0.4399], ["N", 0.1667, 0.3333, 0.4399], ["N", 0.3333, 0.6667, 0.4399], ["N", 0.3333, 0.1667, 0.4399], ["N", 0.5, 0.5, 0.4399], ["N", 0.6667, 0.8333, 0.4399], ["N", 0.5, 0.0, 0.4399], ["N", 0.6667, 0.3333, 0.4399], ["N", 0.8333, 0.6667, 0.4399], ["N", 0.8333, 0.1667, 0.4399], ["Ga", 0.0, 0.5, 0.396], ["Ga", 0.1667, 0.8333, 0.396], ["Ga", 0.0, 0.0, 0.396], ["Ga", 0.1667, 0.3333, 0.396], ["Ga", 0.3333, 0.6667, 0.396], ["Ga", 0.3333, 0.1667, 0.396], ["Ga", 0.5, 0.5, 0.396], ["Ga", 0.6667, 0.8333, 0.396], ["Ga", 0.5, 0.0, 0.396], ["Ga", 0.6667, 0.3333, 0.396], ["Ga", 0.8333, 0.6667, 0.396], ["Ga", 0.8333, 0.1667, 0.396], ["N", 0.1667, 0.6667, 0.3817], ["N", 0.3333, 1.0, 0.3817], ["N", 0.1667, 0.1667, 0.3817], ["N", 0.3333, 0.5, 0.3817], ["N", 0.5, 0.8333, 0.3817], ["N", 0.5, 0.3333, 0.3817], ["N", 0.6667, 0.6667, 0.3817], ["N", 0.8333, 1.0, 0.3817], ["N", 0.6667, 0.1667, 0.3817], ["N", 0.8333, 0.5, 0.3817], ["N", 0.0, 0.8333, 0.3817], ["N", 1.0, 0.3333, 0.3817], ["H", 0.3333, 1.0, 0.3588], ["H", 0.1667, 0.1667, 0.3588], ["H", 0.3333, 0.5, 0.3588], ["H", 0.5, 0.8333, 0.3588], ["H", 0.6667, 0.6667, 0.3588], ["H", 0.6667, 0.1667, 0.3588], ["H", 0.8333, 0.5, 0.3588], ["H", 0.0, 0.8333, 0.3588], ["H", 1.0, 0.3333, 0.3588], ["Ga", 0.9961, 0.4998, 0.9998], ["Ga", 0.1685, 0.8357, 0.0016], ["Ga", 0.9987, 0.0007, 0.0006], ["Ga", 0.1656, 0.3352, 0.9997], ["Ga", 0.3322, 0.6666, 0.9998], ["Ga", 0.3315, 0.1706, 0.9971], ["Ga", 0.4982, 0.5068, 0.0018], ["Ga", 0.667, 0.8321, 0.9988], ["Ga", 0.4987, 0.998, 0.999], ["Ga", 0.6589, 0.3318, 0.9999], ["Ga", 0.8302, 0.6655, 0.0022], ["Ga", 0.8302, 0.1694, 0.9995], ["N", 0.1646, 0.6664, 0.0142], ["N", 0.3349, 0.0054, 0.0133], ["N", 0.1661, 0.1683, 0.0138], ["N", 0.3284, 0.5003, 0.0151], ["N", 0.5, 0.8318, 0.014], ["N", 0.4951, 0.3363, 0.0139], ["N", 0.6675, 0.6699, 0.0157], ["N", 0.8326, 0.0025, 0.0137], ["N", 0.6622, 0.1664, 0.0142], ["N", 0.8279, 0.4975, 0.0147], ["N", 0.9998, 0.8337, 0.0146], ["N", 0.9988, 0.3336, 0.0138], ["Ga", 0.1664, 0.6662, 0.058], ["Ga", 0.3345, 0.0019, 0.0576], ["Ga", 0.1674, 0.1673, 0.0577], ["Ga", 0.3322, 0.5, 0.0584], ["Ga", 0.5003, 0.8331, 0.0577], ["Ga", 0.4991, 0.3333, 0.0578], ["Ga", 0.6668, 0.6677, 0.0588], ["Ga", 0.833, 0.0004, 0.0577], ["Ga", 0.6659, 0.1664, 0.0578], ["Ga", 0.8324, 0.4992, 0.0582], ["Ga", 0.0001, 0.8336, 0.0585], ["Ga", 0.9999, 0.3331, 0.0578], ["N", 0.0, 0.5, 0.0726], ["N", 0.1667, 0.8333, 0.0726], ["N", 0.0, 0.0, 0.0726], ["N", 0.1667, 0.3333, 0.0726], ["N", 0.3333, 0.6667, 0.0726], ["N", 0.3333, 0.1667, 0.0726], ["N", 0.5, 0.5, 0.0726], ["N", 0.6667, 0.8333, 0.0726], ["N", 0.5, 0.0, 0.0726], ["N", 0.6667, 0.3333, 0.0726], ["N", 0.8333, 0.6667, 0.0726], ["N", 0.8333, 0.1667, 0.0726], ["Ga", 0.0, 0.5, 0.1164], ["Ga", 0.1667, 0.8333, 0.1164], ["Ga", 0.0, 0.0, 0.1164], ["Ga", 0.1667, 0.3333, 0.1164], ["Ga", 0.3333, 0.6667, 0.1164], ["Ga", 0.3333, 0.1667, 0.1164], ["Ga", 0.5, 0.5, 0.1164], ["Ga", 0.6667, 0.8333, 0.1164], ["Ga", 0.5, 0.0, 0.1164], ["Ga", 0.6667, 0.3333, 0.1164], ["Ga", 0.8333, 0.6667, 0.1164], ["Ga", 0.8333, 0.1667, 0.1164], ["N", 0.1667, 0.6667, 0.1308], ["N", 0.3333, 1.0, 0.1308], ["N", 0.1667, 0.1667, 0.1308], ["N", 0.3333, 0.5, 0.1308], ["N", 0.5, 0.8333, 0.1308], ["N", 0.5, 0.3333, 0.1308], ["N", 0.6667, 0.6667, 0.1308], ["N", 0.8333, 1.0, 0.1308], ["N", 0.6667, 0.1667, 0.1308], ["N", 0.8333, 0.5, 0.1308], ["N", 0.0, 0.8333, 0.1308], ["N", 1.0, 0.3333, 0.1308], ["Ga", 0.1667, 0.6667, 0.1746], ["Ga", 0.3333, 1.0, 0.1746], ["Ga", 0.1667, 0.1667, 0.1746], ["Ga", 0.3333, 0.5, 0.1746], ["Ga", 0.5, 0.8333, 0.1746], ["Ga", 0.5, 0.3333, 0.1746], ["Ga", 0.6667, 0.6667, 0.1746], ["Ga", 0.8333, 1.0, 0.1746], ["Ga", 0.6667, 0.1667, 0.1746], ["Ga", 0.8333, 0.5, 0.1746], ["Ga", 0.0, 0.8333, 0.1746], ["Ga", 1.0, 0.3333, 0.1746], ["N", 0.0, 0.5, 0.189], ["N", 0.1667, 0.8333, 0.189], ["N", 0.0, 0.0, 0.189], ["N", 0.1667, 0.3333, 0.189], ["N", 0.3333, 0.6667, 0.189], ["N", 0.3333, 0.1667, 0.189], ["N", 0.5, 0.5, 0.189], ["N", 0.6667, 0.8333, 0.189], ["N", 0.5, 0.0, 0.189], ["N", 0.6667, 0.3333, 0.189], ["N", 0.8333, 0.6667, 0.189], ["N", 0.8333, 0.1667, 0.189], ["Ga", 0.0, 0.5, 0.2329], ["Ga", 0.1667, 0.8333, 0.2329], ["Ga", 0.0, 0.0, 0.2329], ["Ga", 0.1667, 0.3333, 0.2329], ["Ga", 0.3333, 0.6667, 0.2329], ["Ga", 0.3333, 0.1667, 0.2329], ["Ga", 0.5, 0.5, 0.2329], ["Ga", 0.6667, 0.8333, 0.2329], ["Ga", 0.5, 0.0, 0.2329], ["Ga", 0.6667, 0.3333, 0.2329], ["Ga", 0.8333, 0.6667, 0.2329], ["Ga", 0.8333, 0.1667, 0.2329], ["N", 0.1667, 0.6667, 0.2472], ["N", 0.3333, 1.0, 0.2472], ["N", 0.1667, 0.1667, 0.2472], ["N", 0.3333, 0.5, 0.2472], ["N", 0.5, 0.8333, 0.2472], ["N", 0.5, 0.3333, 0.2472], ["N", 0.6667, 0.6667, 0.2472], ["N", 0.8333, 1.0, 0.2472], ["N", 0.6667, 0.1667, 0.2472], ["N", 0.8333, 0.5, 0.2472], ["N", 0.0, 0.8333, 0.2472], ["N", 1.0, 0.3333, 0.2472], ["H", 0.3333, 1.0, 0.2701], ["H", 0.1667, 0.1667, 0.2701], ["H", 0.3333, 0.5, 0.2701], ["H", 0.5, 0.8333, 0.2701], ["H", 0.6667, 0.6667, 0.2701], ["H", 0.6667, 0.1667, 0.2701], ["H", 0.8333, 0.5, 0.2701], ["H", 0.0, 0.8333, 0.2701], ["H", 1.0, 0.3333, 0.2701], ["O", 0.0645, 0.7058, 0.731], ["O", 0.6663, 0.6281, 0.8049], ["Zr", 0.1749, 0.6711, 0.6951], ["O", 0.5138, 0.6544, 0.9061], ["Zr", 0.6634, 0.6174, 0.9287], ["O", 0.217, 0.0198, 0.7239], ["O", 0.5777, 0.505, 0.8619], ["Zr", 0.7051, 0.9766, 0.8252], ["O", 0.6515, 0.3296, 0.6693], ["O", 0.4293, 0.4785, 0.7818], ["Zr", 0.6852, 0.9928, 0.9333], ["O", 0.0748, 0.6346, 0.8571], ["O", 0.7292, 0.1819, 0.9039], ["O", 0.1397, 0.4967, 0.7238], ["Zr", 0.1652, 0.8866, 0.7587], ["O", 0.6293, 0.2258, 0.7956], ["O", 0.7742, 0.4219, 0.8437], ["O", 0.4594, 0.1633, 0.8491], ["O", 0.0212, 0.9994, 0.9592], ["Be", 0.102, 0.5941, 0.8919], ["Zr", 0.1972, 0.1639, 0.8143], ["O", 0.3363, 0.331, 0.8377], ["O", 0.0922, 0.9829, 0.905], ["O", 0.8065, 0.1733, 0.9583], ["Zr", 0.1523, 0.8628, 0.8648], ["O", 0.5702, 0.9663, 0.7918], ["Zr", 0.9116, 0.2559, 0.869], ["O", 0.8274, 0.6796, 0.9605], ["O", 0.6756, 0.9588, 0.7437], ["Zr", 0.1572, 0.1402, 0.6998], ["O", 0.9611, 0.4386, 0.8952], ["O", 0.9608, 0.4804, 0.9598], ["O", 0.3437, 0.8357, 0.7188], ["O", 0.8058, 0.8982, 0.8013], ["Zr", 0.6935, 0.1566, 0.7594], ["O", 0.6919, 0.847, 0.9576], ["Zr", 0.0007, 0.8181, 0.9361], ["O", 0.6329, 0.3206, 0.9584], ["O", 0.2016, 0.8343, 0.6703], ["Zr", 0.4635, 0.7543, 0.8728], ["O", 0.7674, 0.5017, 0.7304], ["O", 0.0264, 0.935, 0.7775], ["O", 0.9202, 0.7571, 0.8478], ["Zr", 0.9195, 0.9629, 0.8798], ["O", 0.173, 0.8363, 0.9595], ["Be", 0.0006, 0.297, 0.7993], ["O", 0.3132, 0.9344, 0.893], ["O", 0.5346, 0.4919, 0.7209], ["Zr", 0.1599, 0.6091, 0.8171], ["O", 0.7592, 0.4971, 0.9116], ["Zr", 0.8103, 0.3586, 0.9336], ["Zr", 0.2462, 0.4584, 0.762], ["Zr", 0.3461, 0.5122, 0.9311], ["O", 0.0258, 0.0186, 0.6705], ["O", 0.5086, 0.9364, 0.8487], ["O", 0.4159, 0.637, 0.7335], ["Zr", 0.453, 0.819, 0.7534], ["O", 0.3158, 0.6584, 0.9581], ["O", 0.262, 0.6399, 0.902], ["Be", 0.4877, 0.2809, 0.9387], ["O", 0.0237, 0.3675, 0.8342], ["O", 0.5035, 0.5661, 0.9629], ["Zr", 0.8583, 0.9776, 0.7582], ["O", 0.4908, 0.9641, 0.9581], ["O", 0.2692, 0.3289, 0.9009], ["O", 0.6034, 0.7674, 0.8423], ["O", 0.34, 0.9025, 0.7733], ["O", 0.8581, 0.3173, 0.7364], ["Zr", 0.3707, 0.5017, 0.698], ["O", 0.2583, 0.8527, 0.8302], ["Zr", 0.8576, 0.5683, 0.872], ["O", 0.0529, 0.4549, 0.7826], ["O", 0.3303, 0.1557, 0.6729], ["O", 0.1835, 0.3413, 0.9574], ["O", 0.4889, 0.209, 0.907], ["O", 0.3024, 0.0946, 0.7927], ["O", 0.2604, 0.339, 0.7272], ["O", 0.3336, 0.193, 0.9554], ["Zr", 0.4309, 0.0259, 0.8109], ["O", 0.0654, 0.7173, 0.9057], ["Be", 0.7033, 0.2833, 0.8265], ["O", 0.5066, 0.5061, 0.6667], ["Zr", 0.9788, 0.3062, 0.7016], ["O", 0.857, 0.1926, 0.6704], ["O", 0.7734, 0.7602, 0.7522], ["Zr", 0.1485, 0.1721, 0.9306], ["O", 0.1735, 0.3271, 0.6737], ["Zr", 0.6775, 0.4944, 0.6902], ["O", 0.5352, 0.1114, 0.7317], ["O", 0.8093, 0.5512, 0.7833], ["Zr", 0.6436, 0.558, 0.7598], ["Zr", 0.4842, 0.5502, 0.8257], ["O", 0.9, 0.08, 0.8466], ["O", 0.8384, 0.764, 0.9042], ["Zr", 0.437, 0.3241, 0.8777], ["Zr", 0.3991, 0.03, 0.6974], ["O", 0.4988, 0.4228, 0.9222], ["O", 0.0601, 0.7039, 0.7901], ["O", 0.132, 0.2759, 0.7895], ["O", 0.5092, 0.0052, 0.6679], ["O", 0.9884, 0.1557, 0.9019], ["O", 0.1167, 0.0207, 0.8475], ["O", 0.7365, 0.9349, 0.8939], ["O", 0.854, 0.1506, 0.7867], ["O", 0.7231, 0.171, 0.8453], ["Zr", 0.3147, 0.8168, 0.9318], ["Zr", 0.9413, 0.532, 0.7552], ["O", 0.3234, 0.6372, 0.6717], ["O", 0.0164, 0.4953, 0.6728], ["O", 0.5032, 0.9024, 0.9071], ["O", 0.3151, 0.6562, 0.7838], ["Zr", 0.5343, 0.0861, 0.8816], ["Zr", 0.8797, 0.751, 0.8023], ["O", 0.8174, 0.6584, 0.669], ["O", 0.9848, 0.1307, 0.7249], ["O", 0.3294, 0.6067, 0.8419]]}, "definitions": "The barrier for holes is the channel's valence edge less the insulator's, and that for electrons is the insulator's conduction edge less the channel's. By our own rule, the glass's valence edge passes over one filled level for every 20 anions, which in oxides usually puts it 0.2 to 0.7 eV under the highest, and with nitrogen can put it further. Its conduction edge passes over up to as many empty levels that are spread over fewer than ten atoms.", "run_times": ["r²SCAN and HSE06 on the channel's crystal (4 atoms): 11 s on 16 vCPUs (Intel Xeon).", "melt, quench and vibrations of the glass with PET-MAD, 6 runs (104 atoms): 882 to 2,017 s each on 4 vCPUs (AMD EPYC, Intel Xeon).", "r²SCAN relaxation of the glass in the DFT code, 6 runs (104 atoms): 118 to 495 s each on 16 vCPUs (AMD EPYC, Intel Xeon).", "levels of the glass in the DFT code, once with HSE06 and twice with dielectric-dependent PBE0, 6 runs (104 atoms): 211 to 685 s each on 16 vCPUs (AMD EPYC, Intel Xeon).", "melt and quench of the insulator on the channel with PET-MAD, 10 runs (284 atoms): 765 to 1,782 s each on 16 vCPUs (AMD EPYC, Intel Xeon).", "r²SCAN relaxation of the stack in the DFT code, 10 runs (374 atoms): 392 to 800 s each on 16 vCPUs (AMD EPYC, Intel Xeon)."]}